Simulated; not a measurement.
{"formula": "C4H4Li2O6", "space_group": "C2", "property": "Bader charges", "method": {"name": "r²SCAN+rVV10, with Bader's analysis of the density", "program": "our DFT code", "known_error": "In our tests on over 100 crystals, our DFT code's and VASP's mean charges of an element differed by 0.01 e in the median, and by about 0.3 e at most, in perchlorates, where our DFT code's match a calculation with all the electrons."}, "notes": ["Sites are numbered by element in the order of the structure's list, and are given only where an element's atoms differ by 0.05 e or more.", "A Bader charge is not an oxidation state: in a salt it's usually smaller, and in an alloy it also counts how the atoms share the space.", "Our own script averages the atoms' charges, and gives any maximum of the density on a bond between two like atoms of a non-metal or metalloid to those atoms.", "The remaining notes are on the crystal's structure and ground state.", "Another structure of this formula may hold other molecules, as an isomer does, and then isn't a form of the same compound.", "The gap in r²SCAN+rVV10 is typically 20 to 30% too narrow, by our tests."], "caution": "The crystal's structure or ground state is in some doubt; see the notes after the results.", "structure": {"cell": {"a": 14.955, "b": 4.965, "c": 10.371, "beta": 131.88}, "sites": [["Li", "4c", 0.1752, 0, 0.4213], ["Li", "4c", 0.1811, 0.1329, 0.947], ["H", "4c", 0.0091, 0.1126, 0.6198], ["H", "4c", 0.0858, 0.5562, 0.9906], ["H", "4c", 0.0901, 0.5823, 0.4973], ["H", "4c", 0.1076, 0.0209, 0.1117], ["C", "4c", 0.0163, 0.724, 0.442], ["C", "4c", 0.0689, 0.4095, 0.0508], ["C", "4c", 0.0906, 0.6198, 0.7386], ["C", "4c", 0.1364, 0.5105, 0.2337], ["O", "4c", 0.0568, 0.9796, 0.4427], ["O", "4c", 0.1052, 0.1563, 0.0398], ["O", "4c", 0.1066, 0.3689, 0.7535], ["O", "4c", 0.1344, 0.7611, 0.2483], ["O", "4c", 0.1583, 0.7827, 0.8615], ["O", "4c", 0.1861, 0.346, 0.3568]], "relaxed_in": "r²SCAN+rVV10", "starting_structure": "a measured one from the Crystallography Open Database"}, "values": {"mean_charges_e": {"Li": 0.9, "H": 0.36, "C": 1.14, "O": -1.3}, "charges_of_unlike_sites_e": {"H1": 0.64, "H2": 0.07, "H3": 0.07, "H4": 0.65, "C1": 0.55, "C2": 0.54, "C3": 1.74, "C4": 1.74, "O1": -1.23, "O2": -1.24, "O3": -1.32, "O4": -1.32, "O5": -1.35, "O6": -1.35}, "mean_basin_volumes_Å3": {"Li": 3.0, "H": 3.7, "C": 5.5, "O": 16.7}}, "ground_state": {"method": "r²SCAN+rVV10", "program": "our DFT code", "energy_above_hull_meV_per_atom": 131, "magnetic_order": "none"}, "notes_on_the_results": {"notes": ["The remaining notes are on the crystal's structure and ground state.", "Another structure of this formula, a measured one (COD 4508049) in space group P2_1/c, lies 6 meV per atom below the crystal."]}, "run_times": {"this_property": ["Our DFT code, r²SCAN+rVV10 single point with Bader charges (32 atoms, 144 k-points): 19 s on 16 vCPUs (AMD EPYC)."]}}